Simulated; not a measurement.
{"formula": "AgCu2Cl6", "space_group": "P-1", "property": "magnetic ground state among collinear orders", "method": {"name": "r²SCAN+U+rVV10 (U = 3 eV on Cu)", "program": "dft", "known_error": "It can choose the wrong order, or give one to a crystal that really has none, and on three antiferromagnets of divalent Cu in our tests, r²SCAN with a U made the strongest coupling 1.3 to 1.9 times the measured one. Its competing phases and elements may have used any of our builds. Put on one zero, their energies agreed within 0.13 meV per atom in nine of ten, but about one magnetic run in fifty ended in another state."}, "notes": ["The moments are spins alone, and a site's is that within a sphere whose radius is about 0.4 of its atom's shortest bond.", "A label such as Cl1 counts that element's sites, in the structure's order.", "Where Cu is beyond divalent, the gap and the moments can be false: r²SCAN with a U gave both to LaCuO₃, whose films are paramagnetic metals (Wang et al., arXiv:2504.07369, 2025)."], "caution": "Some of these results are doubtful; see the notes after them.", "values": {"magnetic_order": "ferromagnetic", "kind_of_order_is_decided_in_this_method": true, "net_moment_μB_per_formula_unit": 3.0, "magnetisation_T": 0.18, "site_moments_μB": {"Ag": 0.38, "Cu": 0.58, "Cl1": 0.18, "Cl2": 0.21, "Cl3": 0.21}, "list_of_orders": [{"order": "parallel spins", "energy_meV_per_magnetic_atom": 0}, {"order": "spins opposed in none of the Cu–Cu pairs at 3.35 Å, none of the Ag–Cu pairs at 3.62 Å, none at 3.69 Å, all of the Cu–Cu pairs at 3.73 Å and half of the Ag–Cu pairs at 5.20 Å", "energy_meV_per_magnetic_atom": 3.1}, {"order": "spins opposed in none of the Cu–Cu pairs at 3.35 Å, all of the Ag–Cu pairs at 3.62 Å, none at 3.69 Å, all of the Cu–Cu pairs at 3.73 Å and none of the Ag–Cu pairs at 5.20 Å", "energy_meV_per_magnetic_atom": 4.2}, {"order": "spins opposed in all of the Cu–Cu pairs at 3.35 Å, none of the Ag–Cu pairs at 3.62 Å, none at 3.69 Å, all of the Cu–Cu pairs at 3.73 Å and all of the Ag–Cu pairs at 5.20 Å", "energy_meV_per_magnetic_atom": 11.7}, {"order": "Ag opposed to Cu (spins opposed in none of the Cu–Cu pairs at 3.35 Å, all of the Ag–Cu pairs at 3.62 Å, all at 3.69 Å, none of the Cu–Cu pairs at 3.73 Å and all of the Ag–Cu pairs at 5.20 Å)", "energy_meV_per_magnetic_atom": 24}]}, "structure": {"cell": {"a": 5.978, "b": 6.159, "c": 6.292, "alpha": 84.47, "beta": 71.89, "gamma": 65.22}, "sites": [["Ag", "1a", 0, 0, 0], ["Cu", "2i", 0.162, 0.6683, 0.4895], ["Cl", "2i", 0.041, 0.4032, 0.7284], ["Cl", "2i", 0.2683, 0.9392, 0.2483], ["Cl", "2i", 0.3733, 0.7155, 0.7167]], "relaxed_in": "r²SCAN+U+rVV10 (U = 3 eV on Cu)", "starting_structure": "a calculated one from the Alexandria database"}, "ground_state": {"method": "r²SCAN+U+rVV10", "program": "dft", "energy_above_hull_meV_per_atom": 20}, "notes_on_the_results": {"notes": ["By their coarse meshes of k-points, the list's energies can be several meV off.", "The pairs that Cl bridges at over 140° are Ag–Cl–Cu at 5.20 Å (163 to 168°).", "This is the lowest state found from 24 collinear starts. The list's distances and energies, per Ag or Cu atom, are from rougher runs with fewer k-points, on the structure relaxed from parallel spins. With the two compared states relaxed and with the full k-points, the best other state lies 2.5 meV per Ag or Cu atom higher. The list leaves out further states, from +7.3 up.", "The electrons with a U may settle in several states, and this is the lowest that a search found in this cell.", "The crystal has moments on Ag, which has no U, and in our tests on such compounds so narrow a gap in r²SCAN+U+rVV10 was typically a seventh of HSE06's."]}}